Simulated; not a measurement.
{"formula": "MgPd4Ga2", "space_group": "Cc", "property": "Bader charges", "method": {"name": "r²SCAN, with Bader's analysis of the density", "program": "our DFT code", "known_error": "In our tests on over 100 crystals, our DFT code's and VASP's mean charges of an element differed by 0.01 e in the median, and by about 0.3 e at most, in perchlorates, where our DFT code's match a calculation with all the electrons."}, "notes": ["Sites are numbered by element in the order of the structure's list, and are given only where an element's atoms differ by 0.05 e or more.", "A Bader charge is not an oxidation state: in a salt it's usually smaller, and in an alloy it also counts how the atoms share the space.", "Our own script averages the atoms' charges, and gives any maximum of the density on a bond between two like atoms of a non-metal or metalloid to those atoms.", "Electrons between the atoms, as in an electride, count as an atom's unless the density has a maximum there."], "structure": {"cell": {"a": 7.393, "b": 11.712, "c": 5.593, "beta": 117.84}, "sites": [["Mg", "4a", 0, 0.1161, 0], ["Pd", "4a", 0.042, 0.3124, 0.261], ["Pd", "4a", 0.1211, 0.1133, 0.5932], ["Pd", "4a", 0.2275, 0.4758, 0.044], ["Pd", "4a", 0.3895, 0.1898, 0.1821], ["Ga", "4a", 0.2601, 0.3169, 0.7652], ["Ga", "4a", 0.3725, 0.0131, 0.4751]], "relaxed_in": "r²SCAN", "starting_structure": "a calculated one from the Alexandria database"}, "values": {"mean_charges_e": {"Mg": 1.6, "Pd": -0.65, "Ga": 0.49}, "charges_of_unlike_sites_e": {"Pd1": -0.53, "Pd2": -0.73, "Pd3": -0.69, "Pd4": -0.64, "Ga1": 0.52, "Ga2": 0.47}, "mean_basin_volumes_Å3": {"Mg": 5.6, "Pd": 19.1, "Ga": 12.5}}, "ground_state": {"method": "r²SCAN", "program": "our DFT code", "energy_above_hull_meV_per_atom": 76, "magnetic_order": "none"}, "run_times": {"this_property": ["Our DFT code, r²SCAN single point with Bader charges (14 atoms, 441 k-points): 46 s on 16 vCPUs (Intel Xeon)."]}}